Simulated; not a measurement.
{"formula": "Rb2Na2SeS", "space_group": "P4mm", "property": "band gap", "method": {"name": "HSE06, without phonons or spin–orbit coupling, but for the values that name the coupling", "program": "dft", "known_error": "In our tests on 150 semiconductors to which it gave 1 to 4 eV, HSE06 missed the measured gap by 0.3 eV on average, and was up to about 1 eV too narrow in ionic ones."}, "notes": ["In our tests on 16 gaps under 4 eV, HSE06 with the coupling was 0.2 eV narrower than measured on average, and it can be 1 eV narrower in an ionic crystal."], "structure": {"cell": {"a": 4.747, "c": 7.662}, "sites": [["Rb", "1a", 0, 0, 0], ["Rb", "1b", 0.5, 0.5, 0.2992], ["Na", "2c", 0.5, 0, 0.662], ["Se", "1a", 0, 0, 0.4461], ["S", "1b", 0.5, 0.5, 0.8608]], "relaxed_in": "r²SCAN+rVV10", "starting_structure": "a calculated one from the Open Quantum Materials Database"}, "values": {"band_gap_eV": 3.17, "gap_type": "indirect", "valence_top_at": "Z", "conduction_bottom_at": "Γ", "least_direct_gap_eV": 3.23, "least_direct_gap_at": "Γ", "band_gap_with_spin_orbit_eV": 3.07}, "ground_state": {"method": "r²SCAN+rVV10", "program": "dft", "energy_above_hull_meV_per_atom": 4, "band_gap_eV": 2.73, "magnetic_order": "none"}, "notes_on_the_results": {"notes": ["The gap with spin–orbit coupling is HSE06's, less the 0.10 eV that the coupling takes from the gap in r²SCAN on this structure."]}, "run_times": {"this_property": ["HSE06 single point with band energies (6 atoms, 75 k-points, bands at 3 k-points): 12 s on 16 vCPUs (AMD EPYC).", "r²SCAN single point, 2 runs (6 atoms): 6 s (75 k-points) and 10 s (216 k-points) on 4 vCPUs (AMD EPYC).", "r²SCAN single point with band energies, 2 runs (6 atoms, 75 k-points): 6 s (bands at 12 k-points) and 12 s (bands at 59 k-points) on 4 vCPUs (AMD EPYC).", "r²SCAN+SOC single point with band energies (6 atoms, 75 k-points, with a search for the band edges over many further k-points): 11 s on 16 vCPUs (AMD EPYC).", "Together these used 8.4 vCPU-minutes.", "Of these, the runs added for a study of the band edges with spin–orbit coupling (methods run: r²SCAN, r²SCAN+SOC) used 5.2 vCPU-minutes.", "A calculation may also rest on runs that weren't added for it."]}}